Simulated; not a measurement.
{"formula": "CsPaH2Br8", "space_group": "P-1", "property": "spin–orbit splittings at the band edges", "method": {"name": "r²SCAN with spin–orbit coupling", "program": "dft", "known_error": "In our tests on 11 semiconductors with no atom heavier than tellurium, r²SCAN's split-off energies were typically 5% under the measured ones (in Carrier and Wei, arXiv:cond-mat/0403409), while its gaps are usually too narrow, and its spin splittings have had only one test against measurement (Sakano et al., arXiv:1205.3005)."}, "notes": ["The bands, and so the gap, were made self-consistent with spin–orbit coupling, with no atom moved.", "The crystal has an inversion, which with time reversal keeps every level twofold, so no band's spins are split.", "Coordinates of k are in the reciprocal axes of the conventional cell.", "The remaining notes are on the crystal's structure and ground state.", "Few compounds of Pa have been made, so a missing competing phase is likelier than usual.", "Where empty 5f levels set the gap, that in r²SCAN+rVV10 can be far narrower than a hybrid functional's, and we haven't tested it against measurement.", "With spin–orbit coupling a gap in r²SCAN+rVV10 is usually too narrow, so it needn't be nearer the real one than the gap without."], "caution": "The crystal's structure or ground state is in some doubt; see the notes after the results.", "structure": {"cell": {"a": 6.835, "b": 6.716, "c": 9.487, "alpha": 91.53, "beta": 61.3, "gamma": 81.43}, "sites": [["Cs", "1a", 0, 0, 0], ["Pa", "1b", 0, 0, 0.5], ["H", "2i", 0.444, 0.3956, 0.7264], ["Br", "2i", -0.0004, 0.3223, 0.6757], ["Br", "2i", 0.3215, 0.7766, 0.5525], ["Br", "2i", 0.3264, 0.1108, 0.2255], ["Br", "2i", 0.3223, 0.4511, 0.8987]], "relaxed_in": "r²SCAN+rVV10", "starting_structure": "a calculated one from the Alexandria database"}, "values": {"r²SCAN_gap_without_the_coupling_eV": 2.26, "r²SCAN_gap_with_the_coupling_eV": 2.09, "valence_top_at": "near k = (0.15, −0.39, 0.54)", "conduction_bottom_at": "near k = (0.06, −0.11, 0.5)", "valence_spin_splitting_meV": 0, "valence_spin_splitting_coefficient_α_eV_Å": 0, "conduction_spin_splitting_meV": 0, "conduction_spin_splitting_coefficient_α_eV_Å": 0}, "ground_state": {"method": "r²SCAN+rVV10", "program": "dft", "energy_above_hull_meV_per_atom": 8, "magnetic_order": "none"}, "notes_on_the_results": {"notes": ["Without the coupling, neither edge is a threefold level that lies clear of the other bands, so no split-off energy is given.", "The remaining notes are on the crystal's structure and ground state.", "The crystal's relaxation moved far from the starting structure.", "The crystal's strongest bonds, judged by their lengths, formed chains before its relaxation, and now form a three-dimensional network."]}, "run_times": {"this_property": ["r²SCAN single point (12 atoms, 32 k-points): 23 s on 4 vCPUs (Intel Xeon).", "r²SCAN single point (12 atoms, 120 k-points): 14 s on 16 vCPUs (Intel Xeon).", "r²SCAN single point with band energies, 2 runs (12 atoms, 32 k-points): 10 s (bands at 105 k-points) and 14 s (bands at 46 k-points) on 16 vCPUs (Intel Xeon).", "r²SCAN single point with band energies (12 atoms, 32 k-points, bands at 15 k-points): 24 s on 4 vCPUs (Intel Xeon).", "r²SCAN+SOC single point with band energies (12 atoms, 32 k-points, with a search for the band edges over many further k-points): 18 s on 16 vCPUs (Intel Xeon).", "Together these used 18 vCPU-minutes."]}}